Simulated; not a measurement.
{"formula": "KNa2GaO3", "space_group": "Pnma", "property": "relaxed structure and formation energy", "method": {"name": "r²SCAN", "program": "dft", "known_error": "On oxides and halides in our tests, it missed measured formation enthalpies by 0.07 eV per atom and volumes by 1% on average. Its competing phases and elements may have used any of our builds. Put on one zero, their energies agreed within 0.13 meV per atom in nine of ten, but about one magnetic run in fifty ended in another state."}, "notes": ["The hull is built from a list of measured and predicted phases of these elements, in the same method. Most of those were relaxed by a learned potential and then loosely by DFT, which in a few left the potential's cell as it was.", "A label such as O1 counts that element's sites, in the structure's order.", "The formation energy is relative to bcc K, bcc Na, α-Ga and O₂ molecules.", "Our list of phases has no other structure of this formula, so none was compared.", "The gap in r²SCAN is typically 20 to 30% too narrow, by our tests."], "values": {"formation_energy_eV_per_atom": -1.821, "energy_above_hull_meV_per_atom": 0, "cohesive_energy_eV_per_atom": 3.87, "band_gap_eV": 3.32, "gap_is_direct": true, "least_direct_gap_eV": 3.32, "density_g_per_cm3": 3.34, "volume_Å3_per_atom": 14.41, "magnetic_order": "none", "dimensions_of_bonding": 3, "is_polar": false, "nearest_neighbours_Å": {"Ga–O": 1.82, "Na–O": 2.3, "K–O": 2.71}, "neighbours": {"K": "7 O at 2.71 to 3.24 Å, 2 Na at 3.07 Å and 1 Ga at 3.19 Å [2 more O at 3.75 Å]", "Na": "5 O at 2.30 to 2.71 Å", "Ga": "4 O (1 at 1.82, 1 at 1.83 and 2 at 1.89 Å) [GaO₄ tetrahedron, angles 106 to 122°]", "O1": "2 Ga at 1.89 Å (180° apart), 2 Na at 2.35 Å and 2 K at 2.71 Å", "O2": "1 Ga at 1.82 Å, 4 Na (2 at 2.30 and 2 at 2.53 Å) and 2 K at 2.84 and 3.05 Å", "O3": "1 Ga at 1.83 Å, 4 Na (2 at 2.31 and 2 at 2.71 Å) and 3 K (1 at 2.77 and 2 at 3.24 Å)"}, "shortest_distances_of_other_pairs_Å": {"Na–Na": 2.95, "Na–Ga": 2.98, "K–K": 3.76, "Ga–Ga": 3.77}, "lowest_mixture_of_other_formulas": [{"formula": "Na8Ga2O7", "space_group": "P2_1/c", "share_of_atoms": 0.486, "formation_energy_eV_per_atom": -1.762, "structure_is_from": "the Materials Project"}, {"formula": "K2NaGaO3", "space_group": "Cmme", "share_of_atoms": 0.4, "formation_energy_eV_per_atom": -1.801, "structure_is_from": "OQMD"}, {"formula": "KGaO2", "space_group": "Pbca", "share_of_atoms": 0.114, "formation_energy_eV_per_atom": -2.046, "structure_is_from": "the Materials Project"}], "energy_above_that_mixture_meV_per_atom": -10}, "structure": {"cell": {"a": 6.486, "b": 6.131, "c": 10.15}, "sites": [["K", "4c", 0.1592, 0.25, 0.4653], ["Na", "8d", 0.0108, 0.0095, 0.769], ["Ga", "4c", 0.169, 0.25, 0.0103], ["O", "4a", 0, 0, 0], ["O", "4c", 0.2799, 0.25, 0.1753], ["O", "4c", 0.3289, 0.25, 0.8623]], "relaxed_in": "r²SCAN", "before_relaxation": {"source": "a calculated one from the Materials Project", "space_group": "Pnma", "cell": {"a": 6.484, "b": 6.142, "c": 10.127}, "sites": [["K", "4c", 0.1595, 0.25, 0.4667], ["Na", "8d", 0.0091, 0.0091, 0.769], ["Ga", "4c", 0.1696, 0.25, 0.0102], ["O", "4a", 0, 0, 0], ["O", "4c", 0.2816, 0.25, 0.176], ["O", "4c", 0.3283, 0.25, 0.8606]]}}, "notes_on_the_results": {"notes": ["DFT reaches this structure both by itself and after a learned potential has taken the relaxation's first steps. No distortion of lower symmetry was looked for, except any that an order of spins or orbitals brings, so the crystal may be unstable against one.", "Through its 5 O, Na shares edges with 4 Na and 2 Ga, and corners with 5 Na (Na–O–Na 122 to 180°) and 2 Ga. Through its 4 O, Ga shares edges with 4 Na, and corners with 4 Na and 2 Ga (Ga–O–Ga 180°). That count leaves out K.", "No moments survive from a start with parallel spins.", "The band gap is direct, at Γ."]}, "run_times": {"relaxation_and_ground_state": ["The learned potential PET-MAD, first guess at the structure, which DFT may not use (28 atoms): 15 s on 4 vCPUs (AMD EPYC).", "r²SCAN single point, 3 runs (28 atoms): from 13 s (90 k-points) to 27 s (24 k-points, spin-polarised) on 4 vCPUs, summing to 66 s.", "r²SCAN relaxation, 2 runs (28 atoms): 6 s (18 k-points, 3 steps) and 10 s (24 k-points, 7 steps) on 16 vCPUs.", "r²SCAN single point with band energies (28 atoms, 24 k-points, bands at 57 k-points): 15 s on 16 vCPUs (AMD EPYC).", "r²SCAN single point with band energies (28 atoms, 24 k-points, bands at 4 k-points): 18 s on 4 vCPUs (AMD EPYC).", "Together these used 15 vCPU-minutes."]}}